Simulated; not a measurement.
{"material": "amorphous Ti₇₀Si₁₅Ge₉La₆ oxide", "family": "optical oxide films and glasses", "design": {"base": "Ti", "second": "Ge", "second_percent": 9, "third": "Si", "third_percent": 15, "fourth": "La", "fourth_percent": 6}, "nominal_atomic_percent": {"Ge": 3.03, "La": 2.02, "O": 66.33, "Si": 5.05, "Ti": 23.57}, "method": "One cell of this glass, which learned potentials quenched from the melt and DFT then relaxed. One cell's values scatter about the glass's. Springs kept the hot anions from pairing. So fast a quench leaves more disorder than a real glass has, and the composition may really crystallise or unmix. VASP then calculated the cells in r²SCAN+rVV10 at one k-point, without spin. A learned potential proposes how the ions follow a strain or a field, and directions in which it slides are pinned. That can leave one cell's modulus a fifth too high. The moduli are Voigt's averages, an upper bound. Neighbours are counted within 1.32 times the cation's usual distance to its three nearest anions, and their means are over the cations. The mean bond length averages each kind of bond's median. The formation energy is from the elements' crystals and molecules, with no correction. The electrons' responses are plain r²SCAN's. The spectrum is of independent electrons on a finer mesh, with the empty bands raised by HSE06's shift. Tauc's line is fitted where α is 30,000 to 200,000 per cm, and no gap is given where it ends well below the cells' lowest transitions. The index is at 633 nm, from ε∞ in a finite field, with that spectrum's dispersion.", "check_against_measurements": {"summary": "Against measurements on dense films and bulk glasses of oxides and oxynitrides, this method's mean error, and its root-mean-square error in a change, were: density 1% low and 5% (45 cases); Young's modulus 18% low and 21% (29 cases); index 1% high and 3% (34 cases); dielectric constant κ 3% low and 37% (76 cases); Tauc gap 13% low and 23% (31 cases, and 1 with no value). Over amorphous materials of all sorts, they were 1% high and 2% for 50 bond lengths, and 1% high and 13% for 53 coordination numbers. No formation energy or thermal conductivity was compared.", "properties": {"density": {"bar": "met", "least_change_taken_as_resolved": "12%"}, "Young's modulus": {"bar": "missed, with an error in a change of 21% (23% among films), against a bar of 11% and 64% for predicting no change", "least_change_taken_as_resolved": "26%"}, "refractive index": {"bar": "missed, with an error in a change of 4.1% among films, against a bar of 3.5% and 19% for predicting no change", "least_change_taken_as_resolved": "7%"}, "dielectric constant κ": {"bar": "missed, with an error in a change of 37% (45% among films), against a bar of 15% and 90% for predicting no change", "least_change_taken_as_resolved": "57%"}, "Tauc gap": {"bar": "missed, with an error in a change of 23%, against a bar of 9% and 39% for predicting no change", "least_change_taken_as_resolved": "26%"}, "mean bond length": {"bar": "missed, with an error in a change of 2.7% among films, against a bar of 2% and 22% for predicting no change", "least_change_taken_as_resolved": "4%"}, "mean coordination number": {"bar": "missed, with an error in a change of 13% (15% among films), against a bar of 10% and 69% for predicting no change", "least_change_taken_as_resolved": "17%"}}}, "atoms_in_the_cell": {"Ge": 3, "La": 2, "O": 65, "Si": 5, "Ti": 23}, "density_g_per_cm3": 3.876, "youngs_modulus_gpa": 99.387, "mean_coordination": 5.455, "mean_bond_length_angstrom": 1.941, "formation_energy_ev_per_atom": -3.137, "bulk_modulus_gpa": 87.309, "shear_modulus_gpa": 37.926, "failures": [], "structure_from_the_learned_potential": {"cubic_cell_side_angstrom": 10.6, "positions_angstrom": {"Ge": [[0.193, 9.264, 5.739], [9.898, 0.502, 2.424], [2.86, 10.286, 4.405]], "La": [[8.855, 7.962, 0.549], [6.25, 4.992, 5.662]], "O": [[9.075, 6.427, 8.949], [8.089, 5.961, 1.134], [0.925, 6.618, 8.073], [9.324, 8.818, 6.733], [5.362, 1.166, 4.356], [8.069, 8.753, 8.771], [3.499, 3.403, 8.458], [10.253, 0.356, 6.306], [7.032, 3.015, 3.762], [3.724, 2.984, 2.843], [1.128, 2.453, 6.976], [5.049, 0.007, 9.957], [5.565, 9.576, 7.427], [9.526, 1.009, 0.77], [3.844, 7.234, 7.104], [9.185, 3.516, 2.093], [2.445, 9.123, 9.19], [1.409, 7.476, 1.459], [3.462, 1.902, 0.298], [2.665, 5.652, 2.565], [3.58, 9.356, 0.921], [0.58, 1.651, 2.928], [6.248, 2.912, 9.182], [0.576, 2.156, 9.563], [7.405, 0.462, 8.684], [5.008, 6.576, 1.143], [1.038, 10.379, 4.538], [7.824, 5.38, 3.781], [8.84, 6.312, 5.976], [3.483, 4.486, 0.53], [0.054, 7.884, 4.549], [8.077, 7.931, 3.37], [5.375, 7.919, 9.506], [10.212, 10.28, 9.206], [1.332, 3.612, 1.606], [5.687, 9.033, 2.802], [1.495, 0.292, 0.467], [2.481, 8.606, 3.481], [10.319, 4.266, 8.196], [9.177, 1.926, 7.983], [4.172, 9.604, 5.355], [1.621, 8.829, 6.634], [5.239, 5.296, 9.401], [2.327, 6.085, 5.003], [0.425, 5.537, 10.436], [9.821, 2.761, 4.822], [1.52, 3.437, 4.416], [5.961, 3.888, 1.573], [3.02, 6.663, 9.96], [2.735, 1.274, 5.413], [5.253, 1.657, 7.033], [5.881, 1.038, 1.726], [5.7, 7.201, 4.688], [6.762, 9.307, 5.216], [2.914, 0.381, 2.76], [6.981, 9.315, 0.485], [2.989, 0.849, 8.247], [6.593, 7.012, 7.152], [10.585, 5.642, 3.367], [7.558, 0.827, 6.197], [10.508, 9.49, 2.042], [4.822, 4.997, 3.818], [8.623, 0.671, 3.582], [7.536, 3.304, 6.424], [3.908, 3.804, 5.924]], "Si": [[0.111, 0.785, 10.288], [4.679, 6.627, 10.121], [6.599, 8.35, 3.923], [10.6, 2.696, 8.141], [10.526, 5.679, 8.899]], "Ti": [[5.757, 0.222, 5.814], [7.713, 4.559, 2.133], [8.176, 2.029, 4.847], [5.44, 9.934, 1.262], [3.189, 0.071, 9.851], [5.192, 8.092, 6.337], [2.466, 2.047, 1.779], [7.078, 2.142, 7.802], [2.019, 5.746, 0.685], [4.62, 3.594, 9.783], [0.811, 1.682, 5.26], [8.984, 10.477, 7.835], [3.082, 4.42, 4.499], [9.158, 6.608, 4.239], [4.518, 5.064, 2.02], [2.297, 7.82, 7.977], [6.307, 9.469, 9.155], [1.95, 9.226, 1.745], [0.154, 3.672, 2.988], [8.342, 7.338, 7.488], [3.42, 2.164, 7.085], [1.573, 6.908, 3.651], [5.526, 2.286, 2.905]]}}, "structure_relaxed_by_dft": {"cubic_cell_side_angstrom": 10.596, "positions_angstrom": {"Ge": [[0.18, 9.273, 5.72], [9.897, 0.486, 2.429], [2.847, 10.274, 4.409]], "La": [[8.844, 7.99, 0.548], [6.336, 5.016, 5.621]], "O": [[9.051, 6.433, 8.939], [8.092, 5.965, 1.113], [0.898, 6.648, 8.065], [9.329, 8.811, 6.732], [5.502, 1.227, 4.395], [8.051, 8.763, 8.742], [3.5, 3.387, 8.488], [10.245, 0.369, 6.317], [7.121, 3.01, 3.658], [3.708, 2.956, 2.865], [1.11, 2.463, 6.983], [5.027, 0.016, 9.945], [5.565, 9.561, 7.422], [9.496, 0.983, 0.77], [3.829, 7.263, 7.135], [9.224, 3.531, 2.029], [2.406, 9.113, 9.218], [1.415, 7.465, 1.476], [3.431, 1.886, 0.291], [2.694, 5.66, 2.574], [3.578, 9.353, 0.93], [0.588, 1.654, 2.882], [6.264, 2.927, 9.19], [0.556, 2.166, 9.575], [7.395, 0.473, 8.712], [5.014, 6.599, 1.15], [1.012, 10.391, 4.518], [7.842, 5.379, 3.728], [8.789, 6.308, 5.954], [3.495, 4.483, 0.553], [0.053, 7.872, 4.547], [8.072, 7.921, 3.35], [5.354, 7.937, 9.502], [10.203, 10.28, 9.188], [1.364, 3.635, 1.627], [5.693, 9.084, 2.819], [1.477, 0.288, 0.469], [2.479, 8.596, 3.497], [10.303, 4.281, 8.187], [9.159, 1.941, 7.985], [4.194, 9.629, 5.347], [1.634, 8.865, 6.603], [5.23, 5.302, 9.411], [2.366, 6.055, 5.01], [0.424, 5.543, 10.429], [9.793, 2.723, 4.78], [1.511, 3.426, 4.433], [5.952, 3.896, 1.546], [3.004, 6.658, 9.973], [2.726, 1.271, 5.413], [5.244, 1.615, 7.063], [5.829, 1.071, 1.716], [5.673, 7.202, 4.655], [6.777, 9.263, 5.245], [2.923, 0.371, 2.756], [6.96, 9.328, 0.478], [2.946, 0.841, 8.24], [6.572, 6.993, 7.145], [0.017, 5.633, 3.386], [7.59, 0.768, 6.248], [10.506, 9.466, 2.04], [4.859, 4.9, 3.823], [8.618, 0.606, 3.593], [7.488, 3.228, 6.365], [3.921, 3.77, 5.942]], "Si": [[0.093, 0.782, 10.285], [4.665, 6.643, 10.119], [6.598, 8.353, 3.917], [10.583, 2.71, 8.151], [10.509, 5.693, 8.896]], "Ti": [[5.784, 0.201, 5.833], [7.728, 4.54, 2.083], [8.143, 1.984, 4.83], [5.417, 9.952, 1.265], [3.169, 0.09, 9.842], [5.184, 8.076, 6.336], [2.448, 2.036, 1.786], [7.087, 2.133, 7.825], [2.016, 5.746, 0.699], [4.632, 3.599, 9.808], [0.81, 1.692, 5.282], [8.966, 10.478, 7.81], [3.101, 4.377, 4.513], [9.169, 6.602, 4.222], [4.53, 5.089, 2.022], [2.273, 7.852, 7.964], [6.297, 9.49, 9.157], [1.945, 9.219, 1.747], [0.153, 3.667, 2.986], [8.324, 7.349, 7.481], [3.441, 2.162, 7.096], [1.594, 6.89, 3.671], [5.533, 2.322, 2.909]]}}, "run_times": ["melt and quench on the learned potential PET-MAD-S 1.6, 6 runs (98 to 101 atoms): 3,969 to 5,266 s each on 4 vCPUs (AMD EPYC, Intel Xeon).", "r²SCAN+rVV10 relaxation in VASP, 6 runs (98 to 101 atoms): 517 to 8,146 s each on 16 vCPUs (AMD EPYC, Intel Xeon).", "r²SCAN response to a field in VASP, 4 runs (98 to 101 atoms): 1,509 to 2,086 s each on 16 vCPUs (AMD EPYC, Intel Xeon).", "r²SCAN+rVV10 force constants in VASP, 4 runs (98 to 101 atoms): 1,121 to 1,933 s each on 16 vCPUs (AMD EPYC, Intel Xeon).", "r²SCAN+rVV10 elastic constants in VASP, 6 runs (98 to 101 atoms): 2,602 to 4,792 s each on 16 vCPUs (AMD EPYC, Intel Xeon).", "HSE06 levels in VASP, 4 runs (98 to 101 atoms): 204 to 442 s each on 16 vCPUs (AMD EPYC, Intel Xeon).", "r²SCAN optical spectrum in VASP, 4 runs (98 to 101 atoms): 623 to 1,126 s each on 16 vCPUs (AMD EPYC, Intel Xeon)."]}